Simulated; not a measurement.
{"formula": "SrYAgS3", "space_group": "Pnma", "property": "effective masses", "method": {"name": "r²SCAN without spin–orbit coupling or phonons, as the bare bands' conductivity masses, averaged over each edge's carriers at 300 K", "program": "The DFT code and BoltzTraP2 26.3.1", "known_error": "In our tests against HSE06 with spin–orbit coupling, r²SCAN's mean masses were 8% off for the electrons of 12 semiconductors and 13% off for the holes of nine, which were mostly too light."}, "notes": ["A carrier's mass is the harmonic mean over directions.", "The distance to the next band is the least at one k-point, among the states within 0.1 eV of the edge.", "The remaining notes are on the crystal's structure and ground state.", "r²SCAN puts Cu's and Ag's filled d levels too high, so such a compound's gap is typically 0.6 to 1.1 eV too narrow, and can close."], "caution": "The crystal's structure or ground state is in some doubt; see the notes after the results.", "structure": {"cell": {"a": 13.391, "b": 4.031, "c": 10.454}, "sites": [["Ag", "4c", 0.0021, 0.25, 0.092], ["Sr", "4c", 0.2684, 0.25, 0.5406], ["Y", "4c", 0.4843, 0.25, 0.8312], ["S", "4c", 0.1162, 0.25, 0.8743], ["S", "4c", 0.1434, 0.25, 0.2517], ["S", "4c", 0.3967, 0.25, 0.0663]], "relaxed_in": "r²SCAN", "starting_structure": "a calculated one from the Open Quantum Materials Database"}, "values": {"electron_mass_mₑ": 0.85, "electron_masses_by_direction_mₑ": {"along b": 0.38, "along a": 1.4, "along c": 7.2}, "electron_density_of_states_mass_mₑ": 1.5, "effective_density_of_conduction_states_at_300_K_per_cm3": 4.7e+19, "conduction_bottom_at": "Γ", "distance_to_the_next_conduction_band_eV": 0.0, "hole_mass_mₑ": 1.1, "hole_masses_by_direction_mₑ": {"along b": 0.46, "along c": 2.9, "along a": 3.3}, "hole_density_of_states_mass_mₑ": 1.4, "effective_density_of_valence_states_at_300_K_per_cm3": 4e+19, "valence_top_at": "Γ", "distance_to_the_next_valence_band_eV": 0.0}, "ground_state": {"method": "r²SCAN", "program": "dft", "energy_above_hull_meV_per_atom": 25, "magnetic_order": "none"}, "notes_on_the_results": {"notes": ["The remaining notes are on the crystal's structure and ground state.", "Another structure of this formula, one from OQMD in space group C2/m, lies 21 meV per atom below the crystal."]}, "run_times": {"this_property": ["r²SCAN single point with band energies, 6 runs (24 atoms, 20 k-points): from 12 s (bands at 28 k-points) to 60 s (bands at 320 k-points) on 16 vCPUs, summing to 3.2 min.", "BoltzTraP2, band interpolation and Boltzmann transport (24 atoms, 8 bands, 502 irreducible k-points): 9 s on 4 vCPUs (Intel Xeon).", "Together these used 52 vCPU-minutes."]}}